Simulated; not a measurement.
{"formula": "Ni14PdPt", "space_group": "Amm2", "property": "relaxed structure and formation energy", "method": {"name": "r²SCAN", "program": "dft", "known_error": "On magnetic metals in our tests, it missed measured formation enthalpies by 0.08 eV per atom and volumes by 2% on average. Its competing phases and elements may have used any of our builds. Put on one zero, their energies agreed within 0.13 meV per atom in nine of ten, but about one magnetic run in fifty ended in another state."}, "notes": ["A learned potential took the relaxation's first steps, and DFT finished it. No distortion of lower symmetry was looked for, except any that an order of spins or orbitals brings, so the crystal may be unstable against one.", "The values with spin–orbit coupling rest on a further run, with no atom moved and the spins started along c. All the others leave it out.", "The hull is built from a list of measured and predicted phases of these elements, in the same method. Most of those were relaxed by a learned potential and then loosely by DFT, which in a few left the potential's cell as it was.", "In our tests the cohesive energies of 22 transition metals missed by 0.4 eV per atom on average, and a compound carries its elements' errors in proportion.", "The states at the Fermi level are averaged over about 0.1 eV.", "A label such as Ni1 counts that element's sites, in the structure's order.", "The formation energy is relative to ferromagnetic fcc Ni, fcc Pd (ferromagnetic in r²SCAN, unlike the real metal; the moments lower that metal by about 10 meV per Pd atom) and fcc Pt.", "Our list of phases has no other structure of this formula, so none was compared.", "r²SCAN can give a metal moments that are too large, or that the real one lacks, and can choose the wrong order."], "values": {"formation_energy_eV_per_atom": 0.021, "energy_above_hull_meV_per_atom": 46, "cohesive_energy_eV_per_atom": 4.66, "band_gap_eV": 0.0, "states_at_fermi_level_per_eV_per_atom": 0.88, "unenhanced_sommerfeld_coefficient_mJ_per_K2_per_mol_of_atoms": 2.07, "density_g_per_cm3": 10.31, "volume_Å3_per_atom": 11.3, "magnetic_order": "ferromagnetic", "kind_of_order_is_decided_in_this_method": true, "net_moment_μB_per_formula_unit": 11.13, "formation_energy_with_spin_orbit_eV_per_atom": 0.022, "band_gap_with_spin_orbit_eV": 0.0, "states_at_fermi_level_with_spin_orbit_per_eV_per_atom": 0.92, "dimensions_of_bonding": 3, "is_polar": true, "nearest_neighbours_Å": {"Ni–Ni": 2.44, "Ni–Pt": 2.5, "Ni–Pd": 2.51}, "neighbours": {"Ni1, Ni2 and Ni5": "12 Ni at 2.44 to 2.55 Å [anticuboctahedron]", "Ni3": "11 Ni at 2.46 to 2.56 Å and 1 Pd at 2.58 Å [cuboctahedron]", "Ni4": "11 Ni at 2.47 to 2.55 Å and 1 Pt at 2.57 Å [cuboctahedron]", "Ni6": "2 Pt at 2.50 and 2.52 Å, 2 Pd at 2.51 and 2.52 Å and 8 Ni at 2.54 to 2.57 Å [anticuboctahedron]", "Ni7": "10 Ni at 2.44 to 2.57 Å, 1 Pt at 2.58 Å and 1 Pd at 2.59 Å [cuboctahedron]", "Pd": "10 Ni at 2.51 to 2.59 Å and 2 Pt at 2.55 Å [anticuboctahedron]", "Pt": "10 Ni at 2.50 to 2.58 Å and 2 Pd at 2.55 Å [anticuboctahedron]"}, "lowest_mixture_of_other_formulas": [{"formula": "Ni", "share_of_atoms": 0.667}, {"formula": "Ni3Pt", "space_group": "Pm-3m", "share_of_atoms": 0.25, "formation_energy_eV_per_atom": -0.09, "structure_is_from": "the Materials Project"}, {"formula": "NiPd3", "space_group": "P4/mmm", "share_of_atoms": 0.083, "formation_energy_eV_per_atom": -0.023, "structure_is_by_analogy": true}], "energy_above_that_mixture_meV_per_atom": 46}, "structure": {"cell": {"a": 8.205, "b": 5.091, "c": 8.66}, "sites": [["Ni", "2a", 0, 0, -0.0002], ["Ni", "2a", 0, 0, 0.5], ["Ni", "4c", 0.243, 0, 0.1657], ["Ni", "4c", 0.2445, 0, 0.6656], ["Ni", "4d", 0, 0.2494, 0.7492], ["Ni", "4e", 0.5, 0.2499, 0.0863], ["Ni", "8f", 0.24, 0.2498, 0.9198], ["Pd", "2b", 0.5, 0, 0.3371], ["Pt", "2b", 0.5, 0, 0.8372]], "relaxed_in": "r²SCAN", "before_relaxation": {"source": "a calculated one from the Alexandria database", "space_group": "Amm2", "cell": {"a": 8.256, "b": 5.142, "c": 8.759}, "sites": [["Ni", "2a", 0, 0, 0], ["Ni", "2a", 0, 0, 0.5], ["Ni", "4c", 0.243, 0, 0.1658], ["Ni", "4c", 0.2448, 0, 0.6659], ["Ni", "4d", 0, 0.2497, 0.749], ["Ni", "4e", 0.5, 0.2498, 0.0866], ["Ni", "8f", 0.2399, 0.2494, 0.9197], ["Pd", "2b", 0.5, 0, 0.3373], ["Pt", "2b", 0.5, 0, 0.8373]]}}, "run_times": {"relaxation_and_ground_state": ["The learned potential PET-OMat, first guess at the structure, which DFT may not use (16 atoms): 10 s on 4 vCPUs (AMD EPYC).", "r²SCAN single point, 2 runs (16 atoms): 49 s (48 k-points, spin-polarised) and 71 s (256 k-points, light settings) on 4 vCPUs (Intel Xeon).", "r²SCAN single point, 52 runs (spin-polarised): from 35 s (16 atoms, 256 k-points, light settings) to 3.6 min (32 atoms, 400 k-points) on 16 vCPUs, summing to 72 min.", "r²SCAN relaxation, 5 runs (spin-polarised): from 81 s (16 atoms, 240 k-points, 4 steps) to 2.4 min (16 atoms, 1,200 k-points, 4 steps) on 16 vCPUs, summing to 10 min.", "r²SCAN single point, 2 runs (16 atoms, 256 k-points, spin-polarised, light settings): 5.6 to 13 min each on 16 vCPUs (Intel Xeon).", "r²SCAN single point with band energies (16 atoms, 1,200 k-points, bands at 219 k-points, spin-polarised): 3.2 min on 16 vCPUs (Intel Xeon).", "r²SCAN single point with density of states (16 atoms, 108 k-points, 864-point k-mesh for the density of states, spin-polarised): 98 s on 16 vCPUs (Intel Xeon).", "r²SCAN+SOC single point with density of states (16 atoms, 108 k-points, 864-point k-mesh for the density of states): 4.8 min on 16 vCPUs (Intel Xeon).", "Together these used 30 vCPU-hours."]}}